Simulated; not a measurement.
{"formula": "Mg3RhCu2In3", "space_group": "P-62m", "property": "plasma frequency and Fermi velocity", "method": {"name": "r²SCAN", "program": "The DFT code and BoltzTraP2 26.3.1", "known_error": "In our tests on 28 metals, its plasma frequencies missed the measured ones by 13% in the median and were mostly too high, most of all in the magnets Fe and FeSn, at 1.7 and 2.6 times the measured."}, "notes": ["BoltzTraP2 interpolated the bands from 285 irreducible k-points. The sums over the Fermi surface are at 300 K, without spin–orbit coupling. The plasma frequency is Drude's, unscreened. All electrons are taken to have one mean free path λ, which isn't calculated. Correlations that make electrons heavier are left out."], "structure": {"cell": {"a": 7.649, "c": 3.182}, "sites": [["Mg", "3f", 0.2744, 0, 0], ["Rh", "1b", 0, 0, 0.5], ["Cu", "2c", "1/3", "2/3", 0], ["In", "3g", 0.6238, 0, 0.5]], "relaxed_in": "r²SCAN", "starting_structure": "a calculated one from the Alexandria database"}, "values": {"plasma_frequency_eV": 5.13, "rms_fermi_velocity_1e5_m_per_s": 7.48, "resistivity_times_mean_free_path_1e-16_ohm_m2": 15.4, "lowest_plasma_frequency_eV": 4.42, "highest_plasma_frequency_eV": 5.44, "resistivity_times_mean_free_path_along_best_axis_1e-16_ohm_m2": 14.2, "resistivity_times_mean_free_path_along_worst_axis_1e-16_ohm_m2": 18.8}, "ground_state": {"method": "r²SCAN", "program": "dft", "energy_above_hull_meV_per_atom": 80, "magnetic_order": "none"}, "notes_on_the_results": {"notes": ["The plasma frequency is 5.44 eV in the ab plane and 4.42 along c, with a root mean square of 5.13. On their own k-mesh, these sums have 0.32 states per eV and atom at the Fermi level.", "The resistivity times λ is 14.2 × 10⁻¹⁶ Ω m² in the ab plane and 18.8 along c, with a harmonic mean of 15.4."]}, "run_times": {"this_property": ["r²SCAN single point with band energies, 2 runs (9 atoms, 300 k-points): 17 s (bands at 56 k-points) and 35 s (bands at 132 k-points) on 4 vCPUs (AMD EPYC).", "r²SCAN single point with band energies, 3 runs (9 atoms, 300 k-points): from 11 s (bands at 285 k-points) to 20 s (bands at 320 k-points) on 16 vCPUs (AMD EPYC), summing to 49 s.", "BoltzTraP2, band interpolation and Boltzmann transport, 3 runs (9 atoms, 6 bands): from 9 s (132 irreducible k-points) to 13 s (285 irreducible k-points) on 4 vCPUs (AMD EPYC), summing to 32 s.", "Together these used 19 vCPU-minutes."]}}